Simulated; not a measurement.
{"material": "amorphous Ge₂₂Sb₁₄Sn₅Se₅₉", "family": "infrared chalcogenide glasses", "design": {"base": "Se", "second": "Ge", "second_percent": 22, "third": "Sn", "third_percent": 5, "fourth": "Sb", "fourth_percent": 14}, "nominal_atomic_percent": {"Ge": 22.0, "Sb": 14.0, "Se": 59.0, "Sn": 5.0}, "method": "One cell of this glass, which learned potentials quenched from the melt and DFT then relaxed. One cell's values scatter about the glass's. The melts were cooled under a load, which was chosen to bring six trial glasses near their measured densities. So fast a quench leaves more disorder than a real glass has, and the composition may really crystallise or unmix. VASP then calculated the cells in r²SCAN+rVV10 at one k-point, without spin. A cell counts as relaxed if no force is over 0.15 eV/Å. A learned potential proposes how the ions follow a strain or a field, and directions in which it slides are pinned. That can leave one cell's modulus a fifth too high. The moduli are Voigt's averages, an upper bound. Neighbours are counted within 0.4 Å of the sum of their covalent radii but not across four-membered rings, and their means are over the atoms. The mean bond length averages each kind of bond's median. The formation energy is from the elements' crystals and molecules, whose runs had their own cutoff and k-meshes, with no correction. The electrons' responses are plain r²SCAN's. The spectrum is of independent electrons on a finer mesh, with the empty bands raised by HSE06's shift. Tauc's line is fitted where α is 100,000 to 400,000 per cm. The index is at 1550 nm, from that spectrum alone. The index leaves out the defects' absorption, below the Tauc gap or under 0.25 eV in r²SCAN. A nearly gapless cell's index can be a fifth from the others'.", "check_against_measurements": {"summary": "Against measurements on chalcogenide films and glasses, this method's mean error, and its root-mean-square error in a change, were: density 3% low and 4% (32 cases, and 1 with no value); Young's modulus 14% low and 20% (32 cases); index 7% high and 11% (18 cases); dielectric constant κ 4% high and 24% (8 cases, and 2 with no value); Tauc gap 22% low and 29% (27 cases). Over amorphous materials of all sorts, they were 1% high and 2% for 50 bond lengths, and 1% high and 13% for 53 coordination numbers. Between like materials the Tauc gap did no better than predicting no change. There were too few cases to judge dielectric constant κ. No formation energy or thermal conductivity was compared.", "properties": {"density": {"bar": "met", "least_change_taken_as_resolved": "10%"}, "Young's modulus": {"bar": "missed, with an error in a change of 20%, against a bar of 13% and 44% for predicting no change", "least_change_taken_as_resolved": "22%"}, "refractive index": {"bar": "missed, with an error in a change of 11%, against a bar of 3.5% and 22% for predicting no change", "least_change_taken_as_resolved": "13%"}, "mean bond length": {"bar": "missed, with an error in a change of 2.7% among films, against a bar of 2% and 22% for predicting no change", "least_change_taken_as_resolved": "4%"}, "mean coordination number": {"bar": "missed, with an error in a change of 13% (15% among films), against a bar of 10% and 69% for predicting no change", "least_change_taken_as_resolved": "17%"}}, "failed": {"Tauc gap, between like materials": "an error in a change of 29%, against a bar of 9% and 24% for predicting no change"}}, "atoms_in_the_cell": {"Ge": 22, "Sb": 14, "Se": 59, "Sn": 5}, "density_g_per_cm3": 4.879, "youngs_modulus_gpa": 21.758, "mean_coordination": 2.64, "mean_bond_length_angstrom": 2.523, "formation_energy_ev_per_atom": -0.216, "bulk_modulus_gpa": 16.681, "shear_modulus_gpa": 8.482, "failures": [], "structure_from_the_learned_potential": {"cubic_cell_side_angstrom": 14.259, "positions_angstrom": {"Ge": [[5.66, 10.429, 6.759], [7.32, 3.163, 9.261], [6.982, 10.813, 10.96], [0.625, 2.502, 10.711], [2.045, 1.901, 14.002], [10.748, 7.536, 4.333], [5.607, 2.458, 2.442], [3.157, 8.714, 13.755], [3.602, 4.047, 12.075], [11.923, 5.806, 7.338], [11.375, 10.659, 7.805], [6.24, 13.555, 9.288], [11.539, 6.95, 0.865], [12.885, 0.968, 10.602], [11.546, 0.209, 4.701], [4.693, 8.056, 10.533], [8.371, 10.766, 13.712], [13.227, 2.285, 7.396], [9.018, 1.695, 2.391], [3.152, 11.754, 5.228], [3.717, 3.174, 3.911], [7.692, 5.745, 3.827]], "Sb": [[3.783, 0.492, 7.103], [5.551, 0.309, 0.803], [13.316, 9.16, 10.082], [8.688, 3.795, 6.927], [1.362, 5.638, 3.98], [13.829, 4.569, 13.81], [8.241, 1.837, 12.401], [6.597, 4.76, 1.497], [2.113, 12.069, 13.477], [9.325, 12.031, 4.417], [9.083, 9.178, 2.552], [13.823, 13.072, 9.251], [11.113, 5.922, 11.075], [2.223, 8.457, 6.931]], "Se": [[1.345, 3.044, 3.667], [10.727, 11.004, 14.061], [8.068, 4.206, 11.329], [4.224, 2.881, 6.205], [3.412, 11.365, 7.547], [7.104, 10.416, 1.37], [9.192, 7.269, 0.749], [12.4, 8.512, 2.397], [5.656, 1.689, 12.864], [11.254, 0.394, 12.237], [6.247, 13.962, 6.859], [13.729, 10.191, 7.679], [7.31, 1.779, 4.026], [12.246, 4.872, 1.669], [8.163, 0.935, 9.79], [8.086, 9.046, 12.087], [2.711, 14.021, 4.814], [13.352, 11.625, 11.364], [2.895, 0.095, 1.034], [9.511, 14.212, 5.866], [13.99, 1.958, 0.029], [4.09, 10.757, 0.349], [12.588, 7.494, 5.843], [1.758, 10.117, 4.278], [9.657, 5.944, 8.013], [8.887, 13.863, 1.341], [11.526, 2.147, 9.001], [6.467, 7.078, 9.439], [4.629, 8.121, 6.065], [4.655, 10.435, 10.658], [1.23, 4.721, 11.278], [12.45, 7.478, 12.891], [4.986, 3.052, 9.356], [0.353, 11.841, 1.071], [7.278, 8.1, 4.094], [11.321, 1.936, 3.088], [10.748, 9.246, 9.617], [1.588, 9.619, 12.223], [3.03, 3.918, 0.309], [12.559, 3.983, 5.936], [9.756, 10.111, 6.165], [2.593, 1.42, 11.658], [3.968, 5.553, 3.596], [5.329, 11.343, 4.313], [7.885, 11.656, 8.989], [1.142, 2.409, 8.341], [11.78, 3.821, 12.337], [8.789, 3.5, 0.805], [11.339, 12.962, 8.439], [7.314, 12.567, 12.585], [1.544, 5.872, 6.57], [1.859, 7.714, 1.159], [9.976, 5.2, 4.141], [4.619, 7.129, 12.774], [6.673, 5.021, 5.891], [11.822, 12.293, 3.677], [13.185, 6.017, 9.337], [13.571, 0.437, 5.91], [2.648, 7.383, 9.503]], "Sn": [[4.533, 5.592, 8.01], [4.147, 9.003, 3.353], [14.13, 9.317, 0.303], [11.564, 13.475, 0.833], [10.537, 12.138, 11.282]]}}, "structure_relaxed_by_dft": {"cubic_cell_side_angstrom": 14.279, "positions_angstrom": {"Ge": [[5.701, 10.305, 6.791], [7.335, 3.244, 9.364], [7.035, 10.866, 10.944], [0.629, 2.543, 10.76], [2.083, 1.924, 14.038], [10.695, 7.537, 4.407], [5.599, 2.452, 2.48], [3.137, 8.744, 13.761], [3.645, 4.074, 12.07], [11.938, 5.876, 7.374], [11.352, 10.738, 7.751], [6.253, 13.638, 9.299], [11.65, 6.973, 0.878], [12.869, 1.017, 10.716], [11.52, 0.178, 4.731], [4.735, 8.099, 10.527], [8.406, 10.776, 13.737], [13.135, 2.288, 7.469], [9.013, 1.67, 2.419], [3.183, 11.691, 5.21], [3.678, 3.149, 3.926], [7.686, 5.721, 3.86]], "Sb": [[3.759, 0.431, 7.06], [5.564, 0.285, 0.881], [13.494, 9.27, 9.893], [8.74, 3.871, 7.031], [1.373, 5.675, 3.908], [13.897, 4.551, 13.84], [8.23, 1.816, 12.511], [6.555, 4.759, 1.518], [2.108, 12.111, 13.5], [9.235, 12.032, 4.419], [9.131, 9.14, 2.521], [13.782, 13.166, 9.24], [11.157, 5.921, 11.177], [2.194, 8.483, 6.868]], "Se": [[1.313, 3.07, 3.58], [10.749, 11.0, 14.132], [8.056, 4.217, 11.468], [4.041, 2.866, 6.229], [3.443, 11.326, 7.535], [7.095, 10.276, 1.314], [9.282, 7.245, 0.727], [12.449, 8.528, 2.456], [5.642, 1.583, 12.926], [11.228, 0.29, 12.292], [6.266, 14.065, 6.867], [13.701, 10.366, 7.475], [7.313, 1.774, 4.064], [12.369, 4.886, 1.688], [8.172, 0.996, 9.848], [8.184, 9.103, 12.034], [2.713, 13.956, 4.766], [13.383, 11.626, 11.326], [2.917, 0.118, 1.07], [9.47, 14.201, 5.866], [14.037, 1.911, 14.263], [4.095, 10.779, 0.345], [12.675, 7.427, 5.751], [1.807, 10.029, 4.242], [9.638, 6.132, 7.929], [8.888, 13.861, 1.353], [11.46, 2.148, 9.101], [6.526, 7.158, 9.414], [4.618, 8.072, 6.023], [4.707, 10.486, 10.652], [1.294, 4.758, 11.22], [12.595, 7.432, 12.902], [5.005, 3.124, 9.37], [0.388, 11.94, 1.109], [7.311, 8.091, 4.126], [11.313, 1.933, 3.14], [10.898, 9.232, 9.547], [1.597, 9.683, 12.226], [3.0, 3.976, 0.308], [12.487, 3.984, 6.009], [9.683, 10.124, 6.195], [2.625, 1.467, 11.684], [4.005, 5.527, 3.627], [5.386, 11.3, 4.344], [7.963, 11.771, 9.0], [1.049, 2.344, 8.378], [11.793, 3.78, 12.409], [8.753, 3.474, 0.821], [11.255, 13.009, 8.518], [7.35, 12.592, 12.607], [1.523, 5.918, 6.513], [1.809, 7.763, 1.138], [9.977, 5.175, 4.096], [4.618, 7.163, 12.76], [6.677, 4.957, 5.931], [11.766, 12.275, 3.733], [13.182, 5.974, 9.402], [13.51, 0.427, 5.993], [2.71, 7.408, 9.473]], "Sn": [[4.582, 5.643, 8.011], [4.257, 8.949, 3.29], [14.077, 9.433, 0.293], [11.592, 13.482, 0.842], [10.538, 12.054, 11.262]]}}, "run_times": ["melt and quench on a learned NEP in LAMMPS, and an anneal on PET-MAD-S 1.6, 6 runs (100 atoms): 1,146 to 1,485 s each on 4 vCPUs (AMD EPYC).", "r²SCAN+rVV10 relaxation in VASP, 6 runs (100 atoms): 583 to 2,507 s each on 16 vCPUs (AMD EPYC, Intel Xeon).", "r²SCAN response to a field in VASP, 4 runs (100 atoms): 938 to 5,186 s each on 16 vCPUs (AMD EPYC, Intel Xeon).", "r²SCAN+rVV10 force constants in VASP, 3 runs (100 atoms): 486 to 627 s each on 16 vCPUs (AMD EPYC, Intel Xeon).", "r²SCAN+rVV10 elastic constants in VASP, 6 runs (100 atoms): 813 to 1,473 s each on 16 vCPUs (AMD EPYC, Intel Xeon).", "HSE06 levels in VASP, 4 runs (100 atoms): 172 to 303 s each on 16 vCPUs (AMD EPYC).", "r²SCAN optical spectrum in VASP, 4 runs (100 atoms): 363 to 506 s each on 16 vCPUs (AMD EPYC, Intel Xeon).", "r²SCAN+rVV10 force constants in VASP, with no result: 287 s on 16 vCPUs (AMD EPYC)."]}